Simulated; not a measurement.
{"formula": "LaMg3Ni", "space_group": "P2_1/m", "property": "Bader charges", "method": {"name": "r²SCAN, with Bader's analysis of the density", "program": "our DFT code", "known_error": "In our tests on over 100 crystals, our DFT code's and VASP's mean charges of an element differed by 0.01 e in the median, and by about 0.3 e at most, in perchlorates, where our DFT code's match a calculation with all the electrons."}, "notes": ["Sites are numbered by element in the order of the structure's list, and are given only where an element's atoms differ by 0.05 e or more.", "A Bader charge is not an oxidation state: in a salt it's usually smaller, and in an alloy it also counts how the atoms share the space.", "Our own script averages the atoms' charges, and gives any maximum of the density on a bond between two like atoms of a non-metal or metalloid to those atoms.", "Electrons between the atoms, as in an electride, count as an atom's unless the density has a maximum there."], "structure": {"cell": {"a": 5.477, "b": 5.961, "c": 7.342, "beta": 108.77}, "sites": [["La", "2e", 0.0891, 0.25, 0.3968], ["Mg", "2e", 0.0356, 0.25, 0.886], ["Mg", "4f", 0.4833, 0.5031, 0.2044], ["Ni", "2e", 0.6666, 0.25, 0.525]], "relaxed_in": "r²SCAN", "starting_structure": "a calculated one from the Alexandria database"}, "values": {"mean_charges_e": {"La": 1.05, "Mg": 0.63, "Ni": -2.94}, "charges_of_unlike_sites_e": {"Mg1": 0.59, "Mg2": 0.65}, "mean_basin_volumes_Å3": {"La": 26.0, "Mg": 16.7, "Ni": 37.4}}, "ground_state": {"method": "r²SCAN", "program": "our DFT code", "energy_above_hull_meV_per_atom": 34, "magnetic_order": "none"}, "run_times": {"this_property": ["Our DFT code, r²SCAN single point with Bader charges (10 atoms, 420 k-points): 23 s on 16 vCPUs (AMD EPYC)."]}}